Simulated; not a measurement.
{"formula": "Tl2CN2", "space_group": "P-1", "property": "lattice thermal conductivity", "of": {"temperature_K": 300}, "method": {"name": "the phonons' Boltzmann equation by relaxation times, with three-phonon and isotope scattering, and wave-like tunnelling between branches, on forces from r²SCAN+rVV10", "program": "The DFT code and phono3py 4.13, with our own scripts for the force constants", "known_error": "In our tests near 300 K, some in PBEsol, crystals that were too anharmonic for this method or had imaginary modes came out at 0.3 to 4 times the measured value."}, "notes": ["The crystal is taken as perfectly ordered, and any mixing of its elements on one kind of site, as in a solid solution, would usually lower the conductivity, and greatly if their masses differ widely.", "An element's sites are numbered in the order in which the structure lists them.", "Wavevectors q are in the reciprocal axes of the conventional cell.", "The vibrations are calculated without spin–orbit coupling, which can shift them with such heavy atoms.", "The remaining notes are on the crystal's structure and ground state.", "The gap in r²SCAN+rVV10 is typically 20 to 30% too narrow, by our tests."], "caution": "Some of these results are doubtful; see the notes after them.", "values": {"conductivity_W_per_m_K": null}, "structure": {"cell": {"a": 5.347, "b": 6.521, "c": 9.578, "alpha": 98.48, "beta": 98.69, "gamma": 113.68}, "sites": [["Tl", "2i", 0.0819, 0.9394, 0.3201], ["Tl", "2i", 0.3179, 0.6794, 0.9528], ["Tl", "2i", 0.3837, 0.5676, 0.3148], ["C", "1a", 0, 0, 0], ["C", "2i", 0.2683, 0.7361, 0.6399], ["N", "2i", 0.0992, 0.761, 0.7062], ["N", "2i", 0.2156, 0.0085, 0.0734], ["N", "2i", 0.448, 0.7116, 0.5815]], "relaxed_in": "r²SCAN+rVV10", "starting_structure": "a calculated one from the Materials Project"}, "ground_state": {"method": "r²SCAN+rVV10", "program": "dft", "energy_above_hull_meV_per_atom": 83, "magnetic_order": "none"}, "notes_on_the_results": {"notes": ["The conductivity isn't settled, since the fitted force constants give imaginary phonons, among them one of 8i cm⁻¹ at q = (0, 0, 1/2) (in the Brillouin zone of P-1), with 92% of its kinetic energy on Tl (57% on Tl2 and 23% on Tl1), which may be the fit's error or a real instability.", "With the imaginary modes simply left out, phono3py gives 0.89 W/(m K) at 300 K, as a mean over directions, with principal values from 0.57 to 1.4. That is by relaxation times and tunnelling, and without four-phonon scattering. It may be far off, and counts as no value. In our test in DFT, five real crystals with modes of up to 110i cm⁻¹ came out at 0.3 to 1.9 times their measured conductivities.", "A separate calculation of its harmonic spectrum, by frozen waves, found no imaginary mode at its own wavevectors."]}, "run_times": {"this_property": ["Drawing of randomly displaced supercells: 2 s on 4 vCPUs (AMD EPYC).", "r²SCAN+rVV10 single point, 146 runs: from 5 s (45 atoms, 2×2×2 k-mesh) to 43 s (75 atoms, 12 k-points) on 16 vCPUs, summing to 37 min.", "r²SCAN DFPT permittivity and Born charges with their ground state (15 atoms, 60 k-points, further k-points of its own for the field's response): 38 s on 16 vCPUs (AMD EPYC).", "phono3py, harmonic phonons, after a fit of force constants to given forces (15 atoms, 495 q-points): 4.2 min on 16 vCPUs (AMD EPYC).", "phono3py, phonon Boltzmann transport by relaxation times with three-phonon scattering, after a fit of force constants to given forces (15 atoms, 495 q-points): 7.0 min on 16 vCPUs (AMD EPYC).", "Together these used 13 vCPU-hours."]}}